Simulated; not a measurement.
{"formula": "TiRh6Al5", "space_group": "Cmmm", "property": "Bader charges", "method": {"name": "r²SCAN, with Bader's analysis of the density", "program": "our DFT code", "known_error": "In our tests on over 100 crystals, our DFT code's and VASP's mean charges of an element differed by 0.01 e in the median, and by about 0.3 e at most, in perchlorates, where our DFT code's match a calculation with all the electrons."}, "notes": ["Sites are numbered by element in the order of the structure's list, and are given only where an element's atoms differ by 0.05 e or more.", "A Bader charge is not an oxidation state: in a salt it's usually smaller, and in an alloy it also counts how the atoms share the space.", "Our own script averages the atoms' charges, and gives any maximum of the density on a bond between two like atoms of a non-metal or metalloid to those atoms.", "Electrons between the atoms, as in an electride, count as an atom's unless the density has a maximum there."], "structure": {"cell": {"a": 4.227, "b": 12.672, "c": 6.041}, "sites": [["Ti", "2a", 0, 0, 0], ["Rh", "4l", 0, 0.5, 0.252], ["Rh", "8n", 0, 0.1671, 0.2521], ["Al", "2d", 0, 0, 0.5], ["Al", "4i", 0, 0.3322, 0], ["Al", "4j", 0, 0.3341, 0.5]], "relaxed_in": "r²SCAN", "starting_structure": "a calculated one from the Alexandria database"}, "values": {"mean_charges_e": {"Ti": 1.54, "Rh": -1.94, "Al": 2.03}, "charges_of_unlike_sites_e": {"Rh1": -1.89, "Rh2": -1.97, "Al1": 2.02, "Al2": 2.0, "Al3": 2.05}, "mean_basin_volumes_Å3": {"Ti": 8.7, "Rh": 21.1, "Al": 5.3}}, "ground_state": {"method": "r²SCAN", "program": "our DFT code", "energy_above_hull_meV_per_atom": 10, "magnetic_order": "none"}, "run_times": {"this_property": ["Our DFT code, r²SCAN single point with Bader charges (12 atoms, 540 k-points): 36 s on 4 vCPUs (AMD EPYC)."]}}